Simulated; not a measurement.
{"formula": "MnGeAs2", "space_group": "I-42d", "property": "relaxed structure and ground state", "method": {"name": "optB86b-vdW", "program": "VASP 6.6.1", "in_general": "The crystal is relaxed with density functional theory in VASP, a plane-wave PAW code, using optB86b-vdW, a nonlocal van der Waals functional, with spin. DFT starts from a learned potential's guess (PET-MAD or PET-OMat) where that lies near the starting structure, and from the starting structure too where the guess goes far. A few collinear magnetic orders are tried wherever a moment survives, and the relaxation keeps the starting symmetry unless such an order lowers it. All this is at 0 K, for perfectly ordered crystals, without zero-point energy, spin–orbit coupling or a Hubbard U. VASP gives the energies, forces and stresses, and our own optimiser moves the atoms and the cell, with the stress corrected for the finite cutoff.", "caveats": ["This functional's exchange is a GGA's, which makes a magnetic insulator's gap far too narrow, or closes it. In our test rev-vdW-DF2 gave NiCl₂ 1.0 eV, where HSE06 gave 4.2."]}, "notes": ["This functional's exchange is a GGA's, which makes a magnetic insulator's gap far too narrow, or closes it. In our test rev-vdW-DF2 gave NiCl₂ 1.0 eV, where HSE06 gave 4.2."], "values": {"volume_Å3_per_atom": 23.03, "density_g_per_cm3": 5.0, "formation_energy_eV_per_atom": 0.047, "band_gap_eV": 0.5, "least_direct_gap_eV": 0.72, "magnetic_order": "antiferromagnetic", "net_spin_moment_μB_per_formula_unit": 0.0, "largest_atomic_spin_moment_μB": 3.67}, "structure": {"cell": {"a": 5.78, "c": 11.029}, "sites": [["Mn", "4a", 0, 0, 0], ["Ge", "4b", 0, 0, 0.5], ["As", "8d", 0.2513, 0.25, 0.125]], "relaxed_in": "optB86b-vdW", "starting_structure": "a calculated one from the Alexandria database", "before_relaxation": {"space_group": "I-42d", "cell": {"a": 5.791, "c": 11.388}, "sites": [["Mn", "4a", 0, 0, 0], ["Ge", "4b", 0, 0, 0.5], ["As", "8d", 0.2445, 0.25, 0.125]]}}, "notes_on_the_results": {"notes": ["Relaxed MnGeAs₂: space group I-42d, 8 atoms in the primitive cell, 23.03 Å³ per atom, 5.00 g/cm³", "Neighbours: Mn has 4 As at 2.47 Å [MnAs₄ tetrahedron]. Ge has 4 As at 2.46 Å [GeAs₄ tetrahedron]. As has 2 Ge at 2.46 Å and 2 Mn at 2.47 Å. The shortest Mn–Mn distance is 3.99 Å, Mn–Ge 3.99 Å and Ge–Ge 3.99 Å.", "Formation energy: 0.047 eV per atom, from antiferromagnetic γ-Mn (space group I4/mmm, not its usual form), Ge (space group Fd-3m) and grey As (space group R-3m).", "Magnetism: antiferromagnetic, with no net moment. Spins are opposed in all of the Mn–Mn pairs at 3.99 Å and in none at 5.78 Å. The spins form alternating (001) layers, 2.8 Å apart. The moments within atomic spheres, whose radii are about 0.4 of each atom's shortest bond and so grow with it, are Mn ±3.67 μB.", "This is the lowest state found from six collinear starts. On the structure relaxed from parallel spins, rougher runs with fewer k-points give the states these energies in meV per Mn, by the share of Mn–Mn pairs that are opposed: this order (all at 4.02 Å and none at 5.74 Å), −139; 3/4 at 4.02 Å and half at 5.74 Å, −104; half at 4.02 Å and none at 5.74 Å, −48; half at 4.02 Å and all at 5.74 Å, −43; parallel, 0. With each relaxed and with the full k-points, this state lies 169 meV per Mn below parallel spins. The list leaves out further states, from −35 up. In the list, the states at −104, −48, −43 and 0 are metals.", "Band gap (optB86b-vdW): 0.50 eV, indirect, from Γ to the zone-boundary point k = (0, 0, 1). The least direct gap is 0.72 eV, at a point near k = (0, 0, 0.33). Here k is in the reciprocal axes of the conventional cell."]}, "run_times": {"this_calculation": ["The learned potential PET-OMat, first guess at the structure, which DFT may not use (8 atoms): 14 s on 4 vCPUs (AMD EPYC).", "VASP, optB86b-vdW single point, 6 runs (8 atoms, spin-polarised): from 51 s (3×3×3 k-mesh, light settings) to 3.2 min (245 k-points) on 16 vCPUs, summing to 12 min.", "VASP, optB86b-vdW single point, 4 runs (16 atoms, 64 k-points, spin-polarised, light settings): 2.9 to 4.1 min each on 32 vCPUs (AMD EPYC), summing to 14 min.", "The learned potential PET-OMat, finite-difference Hessian to precondition DFT's relaxation, 3 runs (8 atoms): 9 to 10 s each on 4 vCPUs (AMD EPYC), summing to 28 s.", "VASP, optB86b-vdW relaxation, 3 runs (8 atoms, spin-polarised): from 6.0 min (75 k-points, 5 steps) to 12 min (245 k-points, 5 steps) on 16 vCPUs (AMD EPYC), summing to 27 min.", "VASP, optB86b-vdW single point with band energies (8 atoms, 5×5×5 k-mesh, bands at 119 k-points, spin-polarised): 6.1 min on 16 vCPUs (Intel Xeon).", "Together these used 20 vCPU-hours."]}}